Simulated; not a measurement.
{"formula": "La4Cu4O4SeS3", "space_group": "P4mm", "property": "Raman spectrum", "method": {"name": "harmonic modes at Γ, from force constants, Born charges and Raman tensors by perturbation theory in r²SCAN, with Placzek's formula for a powder's areas at 532 nm and 300 K, off resonance", "program": "The DFT code, with our own scripts for the modes, their symmetries and their areas", "known_error": "In our tests on 40 insulators, half of 110 measured Raman lines were met within 1.4%, and nine in ten within 7%; the line of largest area was the one that is measured strongest in 8 of 10 crystals (whose spectra we took from memory), and no efficiency was set against a measured one."}, "notes": ["Strongest means of largest area. Widths aren't calculated, and a narrow line may stand taller.", "Only a few kinds of bond are examined in naming a mode's motion, so it may also stretch others.", "Copper's filled 3d levels lie too high in r²SCAN, which often makes the gap far too narrow, so the electrons' response may be several times too large.", "Stability away from Γ wasn't calculated.", "The remaining notes are on the crystal's structure and ground state.", "r²SCAN binds monovalent Cu in oxides too weakly against divalent Cu and the metal, by about 0.1 eV for each Cu atom in our test against measurement. So it makes Cu₂O unstable against CuO and Cu, though the real one is stable.", "r²SCAN puts Cu's and Ag's filled d levels too high, so such a compound's gap is typically 0.6 to 1.1 eV too narrow, and can close."], "caution": "Some of these results are doubtful; see the notes after them.", "values": {"lines_allowed_by_symmetry": 30, "strongest_line_cm-1": 74, "strongest_line_percent_of_area": 31, "strongest_line_efficiency_1e-9_per_cm_per_sr": 890, "total_efficiency_1e-9_per_cm_per_sr": 2900, "lines": [{"frequency_cm-1": 62, "symmetry": "E", "area_percent_of_strongest": 5, "kinetic_energy_and_motion": "Cu 60%, La 32%"}, {"frequency_cm-1": 74, "symmetry": "E", "area_percent_of_strongest": 100, "kinetic_energy_and_motion": "Cu 76%"}, {"frequency_cm-1": 76, "symmetry": "E", "area_percent_of_strongest": 12, "kinetic_energy_and_motion": "Cu 94%"}, {"frequency_cm-1": 77, "symmetry": "B2", "area_percent_of_strongest": "<1", "kinetic_energy_and_motion": "Cu 100%"}, {"frequency_cm-1": 84, "symmetry": "A1", "area_percent_of_strongest": "<1", "kinetic_energy_and_motion": "Cu 68%, Se 21%"}, {"frequency_cm-1": 91, "symmetry": "B2", "area_percent_of_strongest": 72, "kinetic_energy_and_motion": "Cu 100%"}, {"frequency_cm-1": 93, "symmetry": "B1", "area_percent_of_strongest": "<1", "kinetic_energy_and_motion": "Cu 82%"}, {"frequency_cm-1": 99, "symmetry": "A1", "area_percent_of_strongest": "<1", "kinetic_energy_and_motion": "Cu 52%, La 36%"}, {"frequency_cm-1": 117, "symmetry": "E", "area_percent_of_strongest": "<1", "kinetic_energy_and_motion": "La 88%"}, {"frequency_cm-1": 120, "symmetry": "E", "area_percent_of_strongest": "<1", "kinetic_energy_and_motion": "La 91%"}, {"frequency_cm-1": 129, "symmetry": "E", "area_percent_of_strongest": "<1", "kinetic_energy_and_motion": "Se 44%, S 21%, La 19%"}, {"frequency_cm-1": 129, "symmetry": "B1", "area_percent_of_strongest": "<1", "kinetic_energy_and_motion": "La 95%"}, {"frequency_cm-1": 132, "symmetry": "A1", "area_percent_of_strongest": "<1", "kinetic_energy_and_motion": "La 96%"}, {"frequency_cm-1": 144, "symmetry": "A1", "area_percent_of_strongest": 1, "kinetic_energy_and_motion": "Se 49%, Cu 33%"}, {"frequency_cm-1": 190, "symmetry": "E", "area_percent_of_strongest": 4, "kinetic_energy_and_motion": "S 61%, Se 25%; stretches Cu–S"}, {"frequency_cm-1": 196, "symmetry": "A1", "area_percent_of_strongest": 8, "kinetic_energy_and_motion": "La 69%, S 23%"}, {"frequency_cm-1": 207, "symmetry": "E", "area_percent_of_strongest": "<1", "kinetic_energy_and_motion": "La 99%"}, {"frequency_cm-1": 211, "symmetry": "A1", "area_percent_of_strongest": 2, "kinetic_energy_and_motion": "S 45%, La 27%; stretches Cu–S"}, {"frequency_cm-1": 220, "symmetry": "E", "area_percent_of_strongest": 9, "kinetic_energy_and_motion": "S 88%; stretches Cu–S"}, {"frequency_cm-1": 243, "symmetry": "B1", "area_percent_of_strongest": "<1", "kinetic_energy_and_motion": "S 86%; stretches Cu–S"}, {"frequency_cm-1": 258, "symmetry": "E", "area_percent_of_strongest": 2, "kinetic_energy_and_motion": "S 94%; stretches Cu–S"}, {"frequency_cm-1": 272, "symmetry": "A1", "area_percent_of_strongest": 23, "kinetic_energy_and_motion": "S 92%; stretches Cu–S"}, {"frequency_cm-1": 283, "symmetry": "B2", "area_percent_of_strongest": 1, "kinetic_energy_and_motion": "O 100%; stretches La–O"}, {"frequency_cm-1": 297, "symmetry": "E", "area_percent_of_strongest": "<1", "kinetic_energy_and_motion": "O 94%; stretches La–O"}, {"frequency_cm-1": 305, "symmetry": "B2", "area_percent_of_strongest": 45, "kinetic_energy_and_motion": "O 100%; stretches La–O"}, {"frequency_cm-1": 311, "symmetry": "E", "area_percent_of_strongest": "<1", "kinetic_energy_and_motion": "O 91%; stretches La–O"}, {"frequency_cm-1": 452, "symmetry": "E", "area_percent_of_strongest": 37, "kinetic_energy_and_motion": "O 100%; stretches La–O"}, {"frequency_cm-1": 462, "symmetry": "A1", "area_percent_of_strongest": "<1", "kinetic_energy_and_motion": "O 90%; stretches La–O"}, {"frequency_cm-1": 542, "symmetry": "B1", "area_percent_of_strongest": "<1", "kinetic_energy_and_motion": "O 99%; stretches La–O"}, {"frequency_cm-1": 542, "symmetry": "A1", "area_percent_of_strongest": "<1", "kinetic_energy_and_motion": "O 99%; stretches La–O"}], "optical_modes_by_where_symmetry_allows_them": {"Raman": "4B1 + 4B2", "Raman and infrared": "9A1 + 13E", "neither Raman nor infrared": "2A2"}, "mean_electronic_permittivity": 6.77}, "structure": {"cell": {"a": 5.662, "c": 8.597}, "sites": [["La", "1a", 0, 0, -0.0023], ["La", "1b", 0.5, 0.5, 0], ["La", "2c", 0.5, 0, 0.2916], ["Cu", "4d", 0.263, 0.263, 0.6541], ["O", "4d", 0.2499, 0.2499, 0.1451], ["Se", "1a", 0, 0, 0.4892], ["S", "1b", 0.5, 0.5, 0.4838], ["S", "2c", 0.5, 0, 0.8068]], "relaxed_in": "r²SCAN", "starting_structure": "a calculated one from the Materials Project"}, "ground_state": {"method": "r²SCAN", "program": "dft", "energy_above_hull_meV_per_atom": 1, "magnetic_order": "none"}, "notes_on_the_results": {"notes": ["The line at 91 cm⁻¹ is 72% as strong as the strongest, so the calculation's error could make them change places.", "With a least direct gap of only 1.91 eV in r²SCAN, the Raman strengths are rough, and in our test a gap of 1.2 eV gave ZnO the wrong strongest line. They grow fast as a gap narrows, so any error in the gap shows in them, and a laser of 2.33 eV that is near the real gap, or above it, gives other strengths, by resonance.", "Polar modes are given at their transverse frequencies, with only the Raman area that is scattered within about 15 cm⁻¹ of those. Their longitudinal and oblique waves scatter at other frequencies, up to 555 cm⁻¹, and are left out of the lines, the total and the shares."]}, "run_times": {"this_property": ["r²SCAN DFPT Γ-point phonons, permittivity and Born charges with their ground state (16 atoms, 64 k-points, further k-points of its own for the field's response): 79 s on 16 vCPUs (AMD EPYC).", "r²SCAN DFPT Raman tensors and χ⁽²⁾ with their ground state (16 atoms, 48 k-points, 245-point k-mesh for the density and further k-points of its own for the field's response): 3.3 min on 16 vCPUs (AMD EPYC).", "Together these used 74 vCPU-minutes."]}}